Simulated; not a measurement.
{"formula": "Ca2NiCoO6", "space_group": "I4/m", "property": "relaxed structure and formation energy", "method": {"name": "r²SCAN+U (U = 2.4 eV on Ni and 2.3 eV on Co)", "program": "dft", "known_error": "On oxides and halides with a U in our tests, it missed measured formation enthalpies by 0.03 eV per atom and volumes by 1% on average. Its competing phases and elements may have used any of our builds. Put on one zero, their energies agreed within 0.13 meV per atom in nine of ten, but about one magnetic run in fifty ended in another state."}, "notes": ["A learned potential took the relaxation's first steps, and DFT finished it. No distortion of lower symmetry was looked for, except any that an order of spins or orbitals brings, so the crystal may be unstable against one.", "The hull is built from a list of measured and predicted phases of these elements, in the same method. Most of those were relaxed by a learned potential and then loosely by DFT, which in a few left the potential's cell as it was.", "The energies of the metals with a U, and of O₂, F₂ and Cl₂, each have a shift that is fitted to measured formation enthalpies.", "The states at the Fermi level are averaged over about 0.1 eV.", "A label such as O1 counts that element's sites, in the structure's order.", "The formation energy is relative to fcc Ca, Ni's fitted energy, Co's fitted energy and O₂'s fitted energy.", "Our list of phases has no other structure of this formula, so none was compared.", "r²SCAN+U can choose the wrong magnetic order, or give one to a crystal that really has none."], "caution": "Some of these results are doubtful; see the notes after them.", "values": {"formation_energy_eV_per_atom": -1.809, "energy_above_hull_meV_per_atom": 114, "band_gap_eV": 0.0, "states_at_fermi_level_per_eV_per_atom": 0.17, "unenhanced_sommerfeld_coefficient_mJ_per_K2_per_mol_of_atoms": 0.4, "density_g_per_cm3": 4.7, "volume_Å3_per_atom": 10.39, "magnetic_order": "ferromagnetic", "kind_of_order_is_decided_in_this_method": true, "net_moment_μB_per_formula_unit": 3.0, "dimensions_of_bonding": 3, "is_polar": false, "nearest_neighbours_Å": {"Co–O": 1.83, "Ni–O": 1.89, "Ca–O": 2.36}, "neighbours": {"Ca": "12 O (4 at 2.36, 4 at 2.62 and 4 at 2.97 Å) [distorted CaO₁₂ cuboctahedron]", "Ni": "6 O (4 at 1.89 and 2 at 1.96 Å) [NiO₆ octahedron]", "Co": "6 O (2 at 1.83 and 4 at 1.92 Å) [CoO₆ octahedron]", "O1": "1 Co at 1.83 Å, 1 Ni at 1.96 Å (Co–O–Ni 180°) and 4 Ca at 2.62 Å", "O2": "1 Ni at 1.89 Å, 1 Co at 1.92 Å (Ni–O–Co 153°) and 4 Ca (2 at 2.36 and 2 at 2.97 Å)"}, "shortest_distances_of_other_pairs_Å": {"Ca–Ni": 3.23, "Ca–Co": 3.23, "Ca–Ca": 3.7, "Ni–Co": 3.7}, "lowest_mixture_of_other_formulas": [{"formula": "CaNi2CoO6", "space_group": "C2", "share_of_atoms": 0.333, "formation_energy_eV_per_atom": -1.503, "structure_is_from": "our own calculations"}, {"formula": "CaO2", "space_group": "C2/c", "share_of_atoms": 0.25, "formation_energy_eV_per_atom": -2.259, "structure_is_from": "OQMD"}, {"formula": "CaCo2O4", "space_group": "Pmmn", "share_of_atoms": 0.233, "formation_energy_eV_per_atom": -1.879, "structure_is_from": "the Materials Project"}, {"formula": "Ca3Ni2O6", "space_group": "R-3c", "share_of_atoms": 0.183, "formation_energy_eV_per_atom": -2.285, "structure_is_by_analogy": true}], "energy_above_that_mixture_meV_per_atom": 114}, "structure": {"cell": {"a": 5.24, "c": 7.568}, "sites": [["Ca", "4d", 0, 0.5, 0.25], ["Ni", "2a", 0, 0, 0], ["Co", "2b", 0, 0, 0.5], ["O", "4e", 0, 0, 0.2584], ["O", "8h", 0.1883, 0.3072, 0]], "relaxed_in": "r²SCAN+U (U = 2.4 eV on Ni and 2.3 eV on Co)", "before_relaxation": {"source": "a calculated one from the Alexandria database", "space_group": "I4/m", "cell": {"a": 5.286, "c": 7.789}, "sites": [["Ca", "4d", 0, 0.5, 0.25], ["Ni", "2a", 0, 0, 0], ["Co", "2b", 0, 0, 0.5], ["O", "4e", 0, 0, 0.267], ["O", "8h", 0.1823, 0.3174, 0]]}}, "notes_on_the_results": {"notes": ["Through its 12 O, Ca shares faces with 6 Ca, 4 Ni and 4 Co, and corners with 12 Ca. Through its 6 O, Ni shares faces with 8 Ca, and corners with 6 Co. Through its 6 O, Co shares faces with 8 Ca, and corners with 6 Ni.", "The Ni and Co ions lie on a symmetry axis and, by a rough count from the net moment, may have their d level partly filled, and no run started from a Jahn–Teller distortion that alternates from ion to ion. So r²SCAN+U could have missed a gap that needs such a distortion, or an order of the orbitals or charges.", "Occupations of the d shells' natural orbitals, out of 1 for each spin, with U = 2.3 eV on Co and 2.4 eV on Ni: Ni, majority 1.00 × 2, 0.98, 0.83, 0.74 and minority 0.99 × 3, 0.33, 0.26; Co, majority 1.00 × 2, 0.99, 0.84, 0.83 and minority 0.99, 0.43, 0.30, 0.28 × 2.", "The electrons with a U may settle in several states, and this is the lowest that a search found in this cell.", "Its electrons could fill whole bands, but these overlap the next by at least 0.94 eV.", "The crystal comes out as a metal with its U, which suits insulators: a U favours moments, and an order of charges or orbitals that would open a gap can be missed."]}, "run_times": {"relaxation_and_ground_state": ["The learned potential PET-OMat, first guess at the structure, which DFT may not use (10 atoms): 19 s on 4 vCPUs (AMD EPYC).", "r²SCAN+U single point, 24 runs (10 atoms): from 8 s (4×4×4 k-mesh, spin-polarised, light settings) to 23 s (8×8×8 k-mesh, spin-polarised, light settings) on 4 vCPUs (AMD EPYC), summing to 5.2 min.", "r²SCAN+U single point, 9 runs (spin-polarised): from 11 s (20 atoms, 150 k-points, light settings) to 1.9 min (40 atoms, 256 k-points) on 16 vCPUs (AMD EPYC), summing to 5.5 min.", "r²SCAN+U search for the lowest filling of the orbitals, 3 runs (10 atoms, 3×3×3 k-mesh, spin-polarised, light settings): 7 to 41 s each on 4 vCPUs (AMD EPYC), summing to 72 s.", "r²SCAN+U relaxation, 6 runs (spin-polarised): from 16 s (10 atoms, 7×7×7 k-mesh, 9 steps) to 3.0 min (40 atoms, 256 k-points, 7 steps) on 16 vCPUs (AMD EPYC), summing to 6.5 min.", "r²SCAN+U single point (10 atoms, 245 k-points, spin-polarised, light settings): 2.1 min on 4 vCPUs (AMD EPYC).", "r²SCAN+U single point with band energies, 2 runs (10 atoms, 10×10×10 k-mesh, spin-polarised): 14 s (bands at 57 k-points) and 19 s (bands at 289 k-points) on 16 vCPUs (AMD EPYC).", "Together these used 3.9 vCPU-hours."]}}